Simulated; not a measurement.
{"formula": "CaFeSi2O6", "space_group": "P-1", "property": "magnetic ground state among collinear orders", "method": {"name": "r²SCAN+U (U = 2.5 eV on Fe)", "program": "dft", "known_error": "On oxides and halides with a U in our tests, it told rightly whether a magnet has a net moment or is an antiferromagnet in 158 of 184, missed measured ordered moments by 0.3 μB on average, and gave an order to 10 of 11 that really have none. Its competing phases and elements may have used any of our builds. Put on one zero, their energies agreed within 0.13 meV per atom in nine of ten, but about one magnetic run in fifty ended in another state."}, "notes": ["The moments are spins alone, and a site's is that within a sphere whose radius is about 0.4 of its atom's shortest bond.", "A label such as Fe1 counts that element's sites, in the structure's order.", "In our tests on oxides, the gap in r²SCAN with a U missed measured ones by 0.5 eV on average, and was about as often too wide as too narrow."], "caution": "Some of these results are doubtful; see the notes after them.", "values": {"magnetic_order": "ferromagnetic", "kind_of_order_is_decided_in_this_method": false, "net_moment_μB_per_formula_unit": 4.0, "magnetisation_T": 0.39, "site_moments_μB": {"Fe1": 3.51, "Fe2": 3.39, "O6": 0.04, "O7": 0.05, "O8": 0.04}, "list_of_orders": [{"order": "spins opposed in none of the Fe1–Fe2 pairs at 3.38 Å, all of the Fe2–Fe2 pairs at 4.71 Å, none at 5.24 Å and none of the Fe1–Fe2 pairs at 6.02 Å", "energy_meV_per_magnetic_atom": -0.5}, {"order": "spins opposed in none of the Fe1–Fe2 pairs at 3.38 Å, all of the Fe2–Fe2 pairs at 4.71 Å, none at 5.24 Å and all of the Fe1–Fe2 pairs at 6.02 Å", "energy_meV_per_magnetic_atom": -0.5}, {"order": "spins opposed in none of the Fe1–Fe2 pairs at 3.38 Å, all of the Fe2–Fe2 pairs at 4.71 Å, all at 5.24 Å and none of the Fe1–Fe2 pairs at 6.02 Å", "energy_meV_per_magnetic_atom": -0.5}, {"order": "parallel spins", "energy_meV_per_magnetic_atom": 0}, {"order": "spins opposed in all of the Fe1–Fe2 pairs at 3.38 Å, none of the Fe2–Fe2 pairs at 4.71 Å, none at 5.24 Å and none of the Fe1–Fe2 pairs at 6.02 Å", "energy_meV_per_magnetic_atom": 1.1}]}, "structure": {"cell": {"a": 7.102, "b": 7.669, "c": 7.722, "alpha": 78.8, "beta": 63.49, "gamma": 75.67}, "sites": [["Ca", "1a", 0, 0, 0], ["Ca", "2i", 0.0664, 0.306, 0.2536], ["Fe", "1d", 0.5, 0, 0], ["Fe", "2i", 0.4425, 0.7116, 0.755], ["Si", "2i", 0.1964, 0.6765, 0.2351], ["Si", "2i", 0.2532, 0.3287, 0.7737], ["Si", "2i", 0.3094, 0.8939, 0.4541], ["O", "2i", 0.047, 0.3252, 0.7317], ["O", "2i", 0.1606, 0.7775, 0.4207], ["O", "2i", 0.2011, 0.9055, 0.6859], ["O", "2i", 0.2343, 0.5323, 0.8047], ["O", "2i", 0.2411, 0.1849, 0.961], ["O", "2i", 0.3045, 0.4687, 0.2479], ["O", "2i", 0.3051, 0.8038, 0.0389], ["O", "2i", 0.342, 0.0716, 0.3028], ["O", "2i", 0.4636, 0.2507, 0.583]], "relaxed_in": "r²SCAN+U (U = 2.5 eV on Fe)", "starting_structure": "a calculated one from the Open Quantum Materials Database"}, "ground_state": {"method": "r²SCAN+U", "program": "dft", "energy_above_hull_meV_per_atom": 8}, "notes_on_the_results": {"notes": ["By their coarse meshes of k-points, the list's energies can be several meV off.", "The crystal lies 8 meV per atom above another structure of this formula, a measured one (COD 9010072) in space group C2/c.", "The magnetic order is undecided, since the lowest states are too close to rank with confidence. One of them has opposed spins and no net moment, and the values are for another.", "No state is clearly lower than this one, of those found from 19 collinear starts. The list's distances and energies, per Fe, are from rougher runs with fewer k-points, on the structure relaxed from parallel spins. With the full k-points, and relaxed only where that promised a gain, the best other state lies 0.5 meV per Fe lower. That is so slight that parallel spins are shown by convention. The gap depends on the order: in r²SCAN+U and on the same k-points, another state, with opposed spins and no net moment, has a gap that is 0.08 eV wider. The list leaves out further states, from −0.5 up.", "The electrons with a U may settle in several states, and this is the lowest that a search found in this cell."]}}